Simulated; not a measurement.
{"formula": "TaWTeSe3", "space_group": "Pm", "property": "Bader charges", "method": {"name": "r²SCAN+rVV10, with Bader's analysis of the density", "program": "our DFT code", "known_error": "In our tests on over 100 crystals, our DFT code's and VASP's mean charges of an element differed by 0.01 e in the median, and by about 0.3 e at most, in perchlorates, where our DFT code's match a calculation with all the electrons."}, "notes": ["Sites are numbered by element in the order of the structure's list, and are given only where an element's atoms differ by 0.05 e or more.", "A Bader charge is not an oxidation state: in a salt it's usually smaller, and in an alloy it also counts how the atoms share the space.", "Our own script averages the atoms' charges, and gives any maximum of the density on a bond between two like atoms of a non-metal or metalloid to those atoms.", "The values leave out spin–orbit coupling.", "The remaining notes are on the crystal's structure and ground state.", "The ground state's two gaps alone don't show whether spin–orbit coupling has inverted the bands.", "With spin–orbit coupling a gap in r²SCAN+rVV10 is usually too narrow, unless the bands are inverted, so it needn't be nearer the real one than the gap without.", "r²SCAN+rVV10 can choose the wrong magnetic order, or give one to a crystal that really has none."], "caution": "The crystal's structure or ground state is in some doubt; see the notes after the results.", "values": {"mean_charges_e": {"Ta": 1.59, "W": 1.0, "Te": -0.36, "Se": -0.75}, "charges_of_unlike_sites_e": {"Se1": -0.71, "Se2": -0.76, "Se3": -0.77}, "mean_basin_volumes_Å3": {"Ta": 13.8, "W": 15.6, "Te": 29.6, "Se": 25.8}}, "structure": {"cell": {"a": 5.967, "b": 3.442, "c": 6.929, "beta": 106.43}, "sites": [["Ta", "1a", 0, 0, 0], ["W", "1b", 0.471, 0.5, 0.001], ["Te", "1a", 0.7391, 0, 0.2766], ["Se", "1a", 0.5726, 0, 0.7658], ["Se", "1b", 0.0696, 0.5, 0.7468], ["Se", "1b", 0.2362, 0.5, 0.2541]], "relaxed_in": "r²SCAN+rVV10", "starting_structure": "a calculated one, made by putting other elements into a structure from the Materials Project or the Crystallography Open Database and relaxing it with the learned potential PET-OMat"}, "ground_state": {"method": "r²SCAN+rVV10", "program": "our DFT code", "energy_above_hull_meV_per_atom": 21, "magnetic_order": "antiferromagnetic"}, "notes_on_the_results": {"notes": ["The remaining notes are on the crystal's structure and ground state.", "In r²SCAN+rVV10, a gap as narrow as this crystal's is often half the real one, or less."]}, "run_times": {"this_property": ["Our DFT code, r²SCAN+rVV10 single point with Bader charges (12 atoms, 7×7×7 k-mesh, spin-polarised): 1.8 min on 16 vCPUs (AMD EPYC)."]}}